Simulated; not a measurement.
{"formula": "Nb2Co3Ge", "space_group": "P6_3/mmc", "property": "magnetic ordering temperature, exchange couplings and magnons", "method": {"name": "r²SCAN linear response, with a classical Monte Carlo", "program": "The DFT code and UppASD 6.0.2"}, "notes": ["The spins are turned slightly, with all the electrons free to relax, and the energy is mapped on E = −Σ J e·e over pairs of unit vectors, so a positive J favours parallel spins.", "The Curie–Weiss temperature is much rougher than an ordering temperature, and can have the wrong sign where couplings compete.", "A coupling's neighbours are the number of such pairs that an atom of its first site has, on average.", "The remaining notes are on the crystal's structure and ground state.", "r²SCAN puts the magnetic metals Cr, Fe and Co too low in energy beside many of their compounds, so one that has been made can seem unstable, most of all where that element is among its competing phases.", "r²SCAN can give a metal moments that are too large, or that the real one lacks, and can choose the wrong order."], "structure": {"cell": {"a": 4.839, "c": 8.08}, "sites": [["Nb", "4f", "1/3", "2/3", 0.0694], ["Co", "6h", 0.8268, 0.6536, 0.25], ["Ge", "2a", 0, 0, 0]], "relaxed_in": "r²SCAN", "starting_structure": "a calculated one from the Materials Project"}, "values": {"curie_temperature_K": 1070, "mean_field_temperature_K": 1660, "curie_weiss_temperature_K": 1660, "model_keeps_the_order": true, "magnon_bandwidth_meV": 616, "spin_wave_stiffness_meV_Å2": 546, "exchange_stiffness_pJ_per_m": 17, "mean_spins_with_what_they_induce_μB": {"Co": 2.14}, "chief_couplings": [{"pair": "Co–Co", "distance_Å": 2.32, "neighbours": 2, "J_meV": 120.2}, {"pair": "Co–Co", "distance_Å": 2.51, "neighbours": 2, "J_meV": 68.1}, {"pair": "Co–Co", "distance_Å": 4.19, "neighbours": 4, "J_meV": -4.1}, {"pair": "Co–Co", "distance_Å": 4.29, "neighbours": 4, "J_meV": 7.9}, {"pair": "Co–Co", "distance_Å": 4.84, "neighbours": 2, "J_meV": 7.6}, {"pair": "Co–Co", "distance_Å": 4.84, "neighbours": 4, "J_meV": -1.8}, {"pair": "Co–Co", "distance_Å": 4.88, "neighbours": 4, "J_meV": 4.7}, {"pair": "Co–Co", "distance_Å": 4.98, "neighbours": 2, "J_meV": 6.7}]}, "ground_state": {"method": "r²SCAN", "program": "dft", "energy_above_hull_meV_per_atom": 53, "magnetic_order": "ferromagnetic"}, "notes_on_the_results": {"notes": ["In this calculation it is a metal. The moment on Nb (0.44 μB) counts as induced, and not as a spin. Induced moments are by Hirshfeld's partitioning.", "All of one atom's couplings add up to: Co +430 meV. The model fades them out between 12 and 24 Å, and each sum is of the faded ones, though the chief couplings are given whole.", "In the model this order is stable against every small turn, so no spiral, canting or other order lies lower.", "The magnons are from linear spin-wave theory without anisotropy. Their stiffness is the geometric mean of three principal values that run from 500 to 640 meV Å². The higher magnons would be broadened by the electrons' spin flips.", "The response is on a k-mesh of 600 points, with a smearing of 0.1 eV.", "A metal's distant couplings converge slowly. In our test on 142 metals of up to 16 atoms, by the force theorem, a k-mesh 1.5 times as fine, with the couplings faded out by 36 Å, changed the mean-field temperature by a median 1%. It changed those stiffnesses and magnon speeds that we would give as values by a median 3%, and one in ten by over 14%, and it reversed the order's stability against small turns in 9 of the metals."]}, "run_times": {"this_property": ["r²SCAN single point (12 atoms, 144 k-points, spin-polarised, light settings): 12 s on 4 vCPUs (AMD EPYC).", "r²SCAN single point with exchange couplings (12 atoms, 600 k-points, spin-polarised): 11 min on 8 vCPUs (Intel Xeon).", "UppASD, classical Heisenberg Monte Carlo temperature scan with the model's ground state and spin waves (6 spins and 6,360 couplings per cell, supercells of some thousands of spins): 8.5 min on 4 vCPUs (AMD EPYC).", "Together these used 2.0 vCPU-hours."]}}